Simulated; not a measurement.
{"formula": "GdCo3B2", "space_group": "P6/mmm", "property": "phonon spectrum", "method": {"name": "harmonic phonons by finite displacements in r²SCAN", "program": "The DFT code for the forces and phonopy 4.13 for the interpolation, with our own scripts for the force constants and sums", "known_error": "In our tests on crystals that r²SCAN makes magnetic metals, the highest optical frequency at Γ, without any longitudinal shift, was typically 4% from the measured one and at worst 19% (12 crystals), but it gave a stable ferromagnet (hcp Co) a large imaginary mode in two programs."}, "notes": ["The force constants are from frozen waves at 12 distinct wavevectors, on a superlattice that is at least 11 Å across.", "Its magnetic state has less symmetry than its space group, as has any distortion that comes with it, which can split modes, and where it makes two kinds of one named point, the softer is listed.", "The electrons are smeared by 0.15 eV, which weakens any anomaly that comes from the Fermi surface.", "The sums over the modes are given whether or not the crystal survives to each temperature, and leave out anharmonicity, thermal expansion, the electrons' part and the spins' part.", "The k-points can move a metal's low modes far: in our tests a denser mesh raised one by half in one metal, and made a large imaginary one real in another.", "An instability that the Fermi surface causes between the calculated wavevectors could be missed, as could a weak one to a uniform strain.", "The Debye temperature is that of a Debye spectrum with the same mean frequency, and can lie far from the usual one, which rests on the sound waves.", "The dispersion's lines are in the reciprocal axes of the conventional cell, and run from Γ up to the wave that doubles the primitive cell. A point with * is interpolated, which is least sure for the lowest branches, and can make a real mode imaginary. The moments make some equivalent directions unlike. Each line is only one of those, and its indices don't say which.", "The remaining notes are on the crystal's structure and ground state.", "r²SCAN puts the magnetic metals Cr, Fe and Co too low in energy beside many of their compounds, so one that has been made can seem unstable, most of all where that element is among its competing phases.", "A non-collinear magnetic order, of which none was calculated, may be lower.", "r²SCAN can give a metal moments that are too large, or that the real one lacks, and can choose the wrong order."], "caution": "The crystal's structure or ground state is in some doubt; see the notes after the results.", "values": {"has_imaginary_modes": false, "highest_frequency_cm-1": 633, "optical_frequencies_at_gamma_cm-1": [139, 151, 152, 192, 211, 213, 278, 278, 367, 424, 427, 532, 553, 557, 594], "frequencies_at_zone_boundary_cm-1": {"L": [77, 89, 164, 172, 189, 204, 218, 238, 245, 276, 285, 310, 463, 470, 478, 483, 609, 620], "A": [95, 96, 163, 164, 186, 190, 192, 216, 234, 298, 298, 311, 461, 467, 476, 476, 601, 628], "M": [99, 105, 132, 140, 156, 193, 204, 215, 223, 248, 271, 329, 431, 497, 513, 546, 548, 568]}, "dispersion_cm-1": {"(ζ, 0, 0)": {"ζ = 0": [0, 0, 0, 139, 151, 152, 192, 211, 213, 278, 278, 367, 424, 427, 532, 553, 557, 594], "ζ = 1/8*": [37, 38, 60, 140, 151, 158, 192, 210, 211, 275, 277, 362, 427, 434, 533, 550, 557, 591], "ζ = 1/4": [69, 70, 106, 144, 151, 176, 197, 206, 208, 265, 276, 351, 429, 456, 537, 542, 556, 584], "ζ = 3/8*": [91, 93, 127, 145, 151, 199, 205, 206, 207, 255, 273, 336, 431, 481, 528, 543, 552, 574], "ζ = 1/2": [99, 103, 132, 140, 156, 194, 205, 213, 222, 249, 270, 329, 432, 498, 514, 547, 550, 568]}, "(ζ, ζ, 0)": {"ζ = 0": [0, 0, 0, 139, 151, 152, 192, 211, 213, 278, 278, 367, 424, 427, 532, 553, 557, 594], "ζ = 1/6*": [77, 78, 115, 146, 159, 172, 203, 204, 208, 259, 279, 346, 430, 462, 539, 540, 553, 581], "ζ = 1/4*": [97, 103, 125, 159, 174, 182, 192, 205, 228, 235, 288, 326, 431, 492, 527, 544, 547, 568], "ζ = 1/3*": [101, 117, 119, 176, 177, 191, 193, 203, 207, 238, 306, 306, 430, 515, 516, 535, 556, 556], "ζ = 1/2": [99, 105, 132, 140, 156, 193, 204, 215, 223, 248, 271, 329, 431, 497, 513, 546, 548, 568]}, "(0, 0, ζ)": {"ζ = 0": [0, 0, 0, 139, 151, 152, 192, 211, 213, 278, 278, 367, 424, 427, 532, 553, 557, 594], "ζ = 1/8*": [52, 52, 79, 153, 154, 156, 192, 205, 206, 279, 281, 358, 431, 436, 540, 544, 557, 594], "ζ = 1/4*": [84, 85, 139, 165, 165, 189, 190, 190, 198, 285, 288, 338, 446, 453, 511, 514, 594, 600], "ζ = 3/8*": [94, 95, 172, 173, 174, 182, 183, 209, 220, 293, 295, 318, 458, 465, 485, 487, 598, 624], "ζ = 1/2": [95, 96, 163, 164, 186, 190, 192, 216, 234, 298, 298, 311, 461, 467, 476, 476, 601, 628]}}, "density_of_states": {"bin_width_cm-1": 40, "percent_of_modes": [0, 1, 10, 7, 18, 13, 6, 9, 3, 0, 2, 9, 7, 5, 5, 4]}, "mean_frequency_cm-1": 305, "mean_frequency_by_element_cm-1": {"Gd": 120, "Co": 234, "B": 503}, "debye_temperature_of_the_mean_frequency_K": 584, "widest_gap_cm-1": 57, "branch_groups": [{"branches": 12, "range_cm-1": [0, 367], "kinetic_energy_percent": {"Co": 72, "Gd": 25}}, {"branches": 6, "range_cm-1": [424, 633], "kinetic_energy_percent": {"B": 94}}], "zero_point_energy_meV_per_atom": 56.6, "vibrational_free_energy_meV_per_atom": {"50 K": 56, "100 K": 55, "200 K": 44, "298 K": 26, "600 K": -70, "1000 K": -253}, "vibrational_entropy_J_per_K_mol_atoms": {"50 K": 1.2, "100 K": 5.4, "200 K": 14.5, "298 K": 22.0, "600 K": 37.6, "1000 K": 49.9}, "isochoric_heat_capacity_J_per_K_mol_atoms": {"50 K": 3.2, "100 K": 9.4, "200 K": 16.9, "298 K": 20.4, "600 K": 23.6, "1000 K": 24.4}, "isochoric_specific_heat_at_298_K_J_per_g_K": 0.344, "mean_on_site_force_constant_N_per_m": {"Gd": 148, "Co": 212, "B": 167}, "rms_displacement_along_one_axis_at_298_K_Å": {"Gd": 0.066, "Co": 0.059, "B": 0.07}, "rms_displacement_along_one_axis_at_0_K_Å": {"Gd": 0.031, "Co": 0.037, "B": 0.058}, "rms_displacement_by_axis_at_298_K_Å": {"Gd": {"c": 0.054, "perpendicular to c": 0.07}, "Co": {"c": 0.067, "perpendicular to c": 0.055}, "B": {"c": 0.065, "perpendicular to c": 0.072}}}, "structure": {"cell": {"a": 5.062, "c": 2.936}, "sites": [["Gd", "1a", 0, 0, 0], ["Co", "3g", 0.5, 0, 0.5], ["B", "2c", "1/3", "2/3", 0]], "relaxed_in": "r²SCAN", "starting_structure": "a measured one from the Crystallography Open Database"}, "ground_state": {"method": "r²SCAN", "program": "dft", "energy_above_hull_meV_per_atom": 36, "magnetic_order": "antiferromagnetic", "kind_of_order_is_decided_in_this_method": false}, "notes_on_the_results": {"notes": ["The zone's boundary is listed only where a wave doubles the cell. The softest mode there has 94% of its kinetic energy on Gd, and moves the atoms mostly perpendicular to c. Gd moves furthest.", "The forces are those of its calculated antiferromagnetic order at 0 K.", "The remaining notes are on the crystal's structure and ground state.", "The magnetic order is undecided, since the lowest states are too close to rank with confidence."]}, "run_times": {"this_property": ["r²SCAN single point, 108 runs (spin-polarised): from 32 s (12 atoms, 768 k-points) to 12 min (48 atoms, 192 k-points) on 16 vCPUs (Intel Xeon), summing to 8.2 h.", "phonopy, phonon spectrum and thermal properties from given force constants (6 atoms): 2 s on 4 vCPUs (AMD EPYC).", "phonopy, phonon density of states from given force constants (6 atoms): 2 s on 4 vCPUs (AMD EPYC).", "phonopy, phonon dispersion from given force constants (6 atoms): 2 s on 4 vCPUs (AMD EPYC).", "Together these used 131 vCPU-hours."]}}